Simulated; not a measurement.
{"series": "HfO2 with n Y on cation sites and n V on cation sites, in a cell of 32 formula units, stress-free", "what_changes": "the number n", "about": "These values are gathered from the members' own records, and the series may have further members that aren't given here. A pair of members is compared in the methods that have both. The methods disagree on it if two put it in opposite orders, each by more than any stated margin, and it's otherwise too close to tell if one is within that margin. Signs are counted likewise. A percentage is null where the mean size is within the margin. Agreement between methods doesn't show that they're right.", "quantities": [{"quantity": "the monoclinic (P2₁/c) phase's energy over the polar phase's, in meV per formula unit", "methods_and_checks": ["DFT, from structures that the learned potential PET-MAD proposed. Each semilocal functional has its own relaxations, and any other method is a single point on those of r²SCAN+rVV10. The nearest checks against measurements follow, for r²SCAN+rVV10. The tetragonal phase's energy over the monoclinic's at 0 K, against the heats of that change in hot HfO2 and ZrO2: 28% too high on 2 values (mark 30%); the change is 98% off. This missed our marks. Whether the dopants with which one lab found a high remanent polarisation (Y, La, Sr, Ba, Nd, Sm and Er) favour polar over monoclinic HfO2, at 6.25%, more than those with a low one (Al, Ga, In, Mg, Co and Ni): 42 of 42 pairs go the right way. This met our marks. The order within either group wasn't tested. Which way HfO2's phases move with more Y, Sr, Ba, Mg or Ce, against experiment: 5 of 6 go the right way. This met our marks. The wrong one is Mg's."], "members": [{"member": "n = 0 (Hf32O64)", "r²SCAN+rVV10": -44.2, "r²SCAN": -61.7, "PBEsol": -60.8, "LDA": -49.6, "HSE06": -69.3, "RPA@r²SCAN": -45.1}, {"member": "n = 1 (Hf30YVO64)", "r²SCAN+rVV10": -37.3, "r²SCAN": -52.6, "PBEsol": -54.4, "LDA": -45.9, "HSE06": -56.7}, {"member": "n = 2 (Hf28Y2V2O64)", "r²SCAN+rVV10": -35.7, "r²SCAN": -50.3, "PBEsol": -50.2, "LDA": -41.1, "HSE06": -59.3}, {"member": "n = 3 (Hf26Y3V3O64)", "r²SCAN+rVV10": -14.6, "r²SCAN": -25.7, "PBEsol": -30.6, "LDA": -21.5, "HSE06": -33.1}], "agreement": {"margin": 2.0, "all methods": {"on_each_member's_sign": {"agree": 4, "disagree": 0}, "on_each_pair's_order": {"agree": 5, "disagree": 1}}, "r²SCAN against r²SCAN+rVV10": {"on_each_member's_sign": {"agree": 4, "disagree": 0}, "on_each_pair's_order": {"agree": 5, "disagree": 0, "too_close_to_tell": 1}, "mean_difference": -14.6, "mean_absolute_difference_as_percent_of_the_mean_size": 44.4, "mean_absolute_difference_in_changes_between_members_as_percent_of_their_mean_size": 22.0}, "PBEsol against r²SCAN+rVV10": {"on_each_member's_sign": {"agree": 4, "disagree": 0}, "on_each_pair's_order": {"agree": 5, "disagree": 0, "too_close_to_tell": 1}, "mean_difference": -16.0, "mean_absolute_difference_as_percent_of_the_mean_size": 48.7, "mean_absolute_difference_in_changes_between_members_as_percent_of_their_mean_size": 9.3}, "LDA against r²SCAN+rVV10": {"on_each_member's_sign": {"agree": 4, "disagree": 0}, "on_each_pair's_order": {"agree": 5, "disagree": 0, "too_close_to_tell": 1}, "mean_difference": -6.57, "mean_absolute_difference_as_percent_of_the_mean_size": 20.0, "mean_absolute_difference_in_changes_between_members_as_percent_of_their_mean_size": 12.3}, "HSE06 against r²SCAN+rVV10": {"on_each_member's_sign": {"agree": 4, "disagree": 0}, "on_each_pair's_order": {"agree": 5, "disagree": 0, "too_close_to_tell": 1}, "mean_difference": -21.6, "mean_absolute_difference_as_percent_of_the_mean_size": 65.7, "mean_absolute_difference_in_changes_between_members_as_percent_of_their_mean_size": 26.5}}}, {"quantity": "the tetragonal (P4₂/nmc) phase's energy over the polar phase's, in meV per formula unit", "methods_and_checks": ["DFT, from structures that the learned potential PET-MAD proposed. Each semilocal functional has its own relaxations, and any other method is a single point on those of r²SCAN+rVV10. The nearest checks against measurements follow, for r²SCAN+rVV10. The tetragonal phase's energy over the monoclinic's at 0 K, against the heats of that change in hot HfO2 and ZrO2: 28% too high on 2 values (mark 30%); the change is 98% off. This missed our marks. Whether the dopants with which one lab found a high remanent polarisation (Y, La, Sr, Ba, Nd, Sm and Er) favour polar over monoclinic HfO2, at 6.25%, more than those with a low one (Al, Ga, In, Mg, Co and Ni): 42 of 42 pairs go the right way. This met our marks. The order within either group wasn't tested. Which way HfO2's phases move with more Y, Sr, Ba, Mg or Ce, against experiment: 5 of 6 go the right way. This met our marks. The wrong one is Mg's."], "members": [{"member": "n = 0 (Hf32O64)", "r²SCAN+rVV10": 81.3, "r²SCAN": 82.7, "PBEsol": 75.3, "LDA": 68.3, "HSE06": 77.2, "RPA@r²SCAN": 74.4}, {"member": "n = 1 (Hf30YVO64)", "note": "Its own record lists a doubt. The cell that is listed as tetragonal is so only on average. It has distorted with the cell's own period, and only 57% of the Hf and Zr that could have eight bonds keep them. An undistorted tetragonal phase would lie higher.", "r²SCAN+rVV10": 34.5, "r²SCAN": 33.6, "PBEsol": 31.7, "LDA": 30.7, "HSE06": 26.1}, {"member": "n = 2 (Hf28Y2V2O64)", "note": "Its own record lists a doubt. The cell that is listed as tetragonal is so only on average. It has distorted with the cell's own period, and only 61% of the Hf and Zr that could have eight bonds keep them. An undistorted tetragonal phase would lie higher.", "r²SCAN+rVV10": -10.8, "r²SCAN": -9.7, "PBEsol": -7.8, "LDA": -10.8, "HSE06": -19.2}, {"member": "n = 3 (Hf26Y3V3O64)", "r²SCAN+rVV10": -19.6, "r²SCAN": -14.5, "PBEsol": -16.0, "LDA": -20.4, "HSE06": -20.5}], "agreement": {"margin": 2.0, "all methods": {"on_each_member's_sign": {"agree": 4, "disagree": 0}, "on_each_pair's_order": {"agree": 5, "disagree": 0, "too_close_to_tell": 1}}, "r²SCAN against r²SCAN+rVV10": {"on_each_member's_sign": {"agree": 4, "disagree": 0}, "on_each_pair's_order": {"agree": 6, "disagree": 0}, "mean_difference": 1.68, "mean_absolute_difference_as_percent_of_the_mean_size": 5.8, "mean_absolute_difference_in_changes_between_members_as_percent_of_their_mean_size": 5.3}, "PBEsol against r²SCAN+rVV10": {"on_each_member's_sign": {"agree": 4, "disagree": 0}, "on_each_pair's_order": {"agree": 6, "disagree": 0}, "mean_difference": -0.55, "mean_absolute_difference_as_percent_of_the_mean_size": 10.5, "mean_absolute_difference_in_changes_between_members_as_percent_of_their_mean_size": 9.9}, "LDA against r²SCAN+rVV10": {"on_each_member's_sign": {"agree": 4, "disagree": 0}, "on_each_pair's_order": {"agree": 6, "disagree": 0}, "mean_difference": -4.4, "mean_absolute_difference_as_percent_of_the_mean_size": 12.0, "mean_absolute_difference_in_changes_between_members_as_percent_of_their_mean_size": 12.1}, "HSE06 against r²SCAN+rVV10": {"on_each_member's_sign": {"agree": 4, "disagree": 0}, "on_each_pair's_order": {"agree": 5, "disagree": 0, "too_close_to_tell": 1}, "mean_difference": -5.45, "mean_absolute_difference_as_percent_of_the_mean_size": 14.9, "mean_absolute_difference_in_changes_between_members_as_percent_of_their_mean_size": 7.7}}}, {"quantity": "the polar phase's gap, in eV", "methods_and_checks": ["DFT, from structures that the learned potential PET-MAD proposed. Each semilocal functional has its own relaxations, and any other method is a single point on those of r²SCAN+rVV10. The gap counts a defect's level. The nearest checks against measurements follow. The HSE06 gap, against a film of Hf0.5Zr0.5O2: 6% too high on 1 value (mark 10%). This met our marks."], "members": [{"member": "n = 0 (Hf32O64)", "r²SCAN+rVV10": 4.98, "r²SCAN": 4.98, "PBEsol": 4.38, "LDA": 4.37, "HSE06": 6.14, "G₀W₀@r²SCAN": 6.47}, {"member": "n = 1 (Hf30YVO64)", "r²SCAN+rVV10": 1.88, "r²SCAN": 1.98, "PBEsol": 1.62, "LDA": 1.55, "HSE06": 3.04}, {"member": "n = 2 (Hf28Y2V2O64)", "r²SCAN+rVV10": 1.94, "r²SCAN": 2.08, "PBEsol": 1.67, "LDA": 1.61, "HSE06": 3.11}, {"member": "n = 3 (Hf26Y3V3O64)", "r²SCAN+rVV10": 2.21, "r²SCAN": 2.33, "PBEsol": 1.92, "LDA": 1.72, "HSE06": 3.38}], "agreement": {"margin": 0.03, "all methods": {"on_each_member's_sign": {"agree": 4, "disagree": 0}, "on_each_pair's_order": {"agree": 6, "disagree": 0}}, "r²SCAN against r²SCAN+rVV10": {"on_each_member's_sign": {"agree": 4, "disagree": 0}, "on_each_pair's_order": {"agree": 6, "disagree": 0}, "mean_difference": 0.09, "mean_absolute_difference_as_percent_of_the_mean_size": 3.3, "mean_absolute_difference_in_changes_between_members_as_percent_of_their_mean_size": 4.6}, "PBEsol against r²SCAN+rVV10": {"on_each_member's_sign": {"agree": 4, "disagree": 0}, "on_each_pair's_order": {"agree": 6, "disagree": 0}, "mean_difference": -0.355, "mean_absolute_difference_as_percent_of_the_mean_size": 12.9, "mean_absolute_difference_in_changes_between_members_as_percent_of_their_mean_size": 10.9}, "LDA against r²SCAN+rVV10": {"on_each_member's_sign": {"agree": 4, "disagree": 0}, "on_each_pair's_order": {"agree": 6, "disagree": 0}, "mean_difference": -0.44, "mean_absolute_difference_as_percent_of_the_mean_size": 16.0, "mean_absolute_difference_in_changes_between_members_as_percent_of_their_mean_size": 10.4}, "HSE06 against r²SCAN+rVV10": {"on_each_member's_sign": {"agree": 4, "disagree": 0}, "on_each_pair's_order": {"agree": 6, "disagree": 0}, "mean_difference": 1.16, "mean_absolute_difference_as_percent_of_the_mean_size": 42.3, "mean_absolute_difference_in_changes_between_members_as_percent_of_their_mean_size": 0.4}}}, {"quantity": "the barrier to uniform reversal by the tetragonal structure, in meV per formula unit", "methods_and_checks": ["DFT, from structures that the learned potential PET-MAD proposed. Each semilocal functional has its own relaxations, and any other method is a single point on those of r²SCAN+rVV10. A barrier is its top over the starting state, so it leaves out the larger climb from any lower structure on the way. Barriers have no measured values. The nearest checks against measurements follow, for r²SCAN+rVV10. The steepest slope of a uniform reversal's energy against its polarisation, on the route where it's least, against the coercive fields along c of (111) HfO2 films with Ce, Y or Zr: 7.7 times as large on 5 values (mark 50%). This missed our marks. Films switch by nuclei and moving walls."], "members": [{"member": "n = 0 (Hf32O64)", "r²SCAN+rVV10": 85.6, "r²SCAN": 84.6, "PBEsol": 79.8, "LDA": 78.9, "HSE06": 80.2, "RPA@r²SCAN": 83.9}, {"member": "n = 1 (Hf30YVO64)", "r²SCAN+rVV10": 55.3, "r²SCAN": 52.8, "PBEsol": 53.0, "LDA": 55.1, "HSE06": 47.3}, {"member": "n = 2 (Hf28Y2V2O64)", "r²SCAN+rVV10": 25.3, "r²SCAN": 21.9, "PBEsol": 26.0, "LDA": 30.9, "HSE06": 17.1}, {"member": "n = 3 (Hf26Y3V3O64)", "r²SCAN+rVV10": 45.1, "r²SCAN": 51.3, "PBEsol": 42.9, "LDA": 44.1, "HSE06": 47.8}], "agreement": {"margin": 2.0, "all methods": {"on_each_member's_sign": {"agree": 4, "disagree": 0}, "on_each_pair's_order": {"agree": 5, "disagree": 0, "too_close_to_tell": 1}}, "r²SCAN against r²SCAN+rVV10": {"on_each_member's_sign": {"agree": 4, "disagree": 0}, "on_each_pair's_order": {"agree": 5, "disagree": 0, "too_close_to_tell": 1}, "mean_difference": -0.175, "mean_absolute_difference_as_percent_of_the_mean_size": 6.2, "mean_absolute_difference_in_changes_between_members_as_percent_of_their_mean_size": 15.9}, "PBEsol against r²SCAN+rVV10": {"on_each_member's_sign": {"agree": 4, "disagree": 0}, "on_each_pair's_order": {"agree": 6, "disagree": 0}, "mean_difference": -2.4, "mean_absolute_difference_as_percent_of_the_mean_size": 5.2, "mean_absolute_difference_in_changes_between_members_as_percent_of_their_mean_size": 10.3}, "LDA against r²SCAN+rVV10": {"on_each_member's_sign": {"agree": 4, "disagree": 0}, "on_each_pair's_order": {"agree": 6, "disagree": 0}, "mean_difference": -0.575, "mean_absolute_difference_as_percent_of_the_mean_size": 6.4, "mean_absolute_difference_in_changes_between_members_as_percent_of_their_mean_size": 19.7}, "HSE06 against r²SCAN+rVV10": {"on_each_member's_sign": {"agree": 4, "disagree": 0}, "on_each_pair's_order": {"agree": 5, "disagree": 0, "too_close_to_tell": 1}, "mean_difference": -4.72, "mean_absolute_difference_as_percent_of_the_mean_size": 11.5, "mean_absolute_difference_in_changes_between_members_as_percent_of_their_mean_size": 18.5}}}, {"quantity": "the barrier to uniform reversal across the cation planes, in meV per formula unit", "methods_and_checks": ["DFT, from structures that the learned potential PET-MAD proposed. Each semilocal functional has its own relaxations, and any other method is a single point on those of r²SCAN+rVV10. A barrier is its top over the starting state, so it leaves out the larger climb from any lower structure on the way. Barriers have no measured values. The nearest checks against measurements follow, for r²SCAN+rVV10. The steepest slope of a uniform reversal's energy against its polarisation, on the route where it's least, against the coercive fields along c of (111) HfO2 films with Ce, Y or Zr: 7.7 times as large on 5 values (mark 50%). This missed our marks. Films switch by nuclei and moving walls."], "members": [{"member": "n = 0 (Hf32O64)", "r²SCAN+rVV10": 167.7, "r²SCAN": 182.0, "PBEsol": 170.5, "LDA": 166.2, "HSE06": 200.1, "RPA@r²SCAN": 180.2}, {"member": "n = 1 (Hf30YVO64)", "r²SCAN+rVV10": 155.0, "r²SCAN": 170.9, "PBEsol": 155.2, "LDA": 148.2, "HSE06": 188.6}, {"member": "n = 2 (Hf28Y2V2O64)", "r²SCAN+rVV10": 134.5, "r²SCAN": 150.8, "PBEsol": 135.8, "LDA": 127.3, "HSE06": 169.5}, {"member": "n = 3 (Hf26Y3V3O64)", "r²SCAN+rVV10": 120.4, "r²SCAN": 140.9, "PBEsol": 119.8, "LDA": 108.2, "HSE06": 159.7}], "agreement": {"margin": 2.0, "all methods": {"on_each_member's_sign": {"agree": 4, "disagree": 0}, "on_each_pair's_order": {"agree": 6, "disagree": 0}}, "r²SCAN against r²SCAN+rVV10": {"on_each_member's_sign": {"agree": 4, "disagree": 0}, "on_each_pair's_order": {"agree": 6, "disagree": 0}, "mean_difference": 16.8, "mean_absolute_difference_as_percent_of_the_mean_size": 11.6, "mean_absolute_difference_in_changes_between_members_as_percent_of_their_mean_size": 11.7}, "PBEsol against r²SCAN+rVV10": {"on_each_member's_sign": {"agree": 4, "disagree": 0}, "on_each_pair's_order": {"agree": 6, "disagree": 0}, "mean_difference": 0.925, "mean_absolute_difference_as_percent_of_the_mean_size": 0.8, "mean_absolute_difference_in_changes_between_members_as_percent_of_their_mean_size": 7.0}, "LDA against r²SCAN+rVV10": {"on_each_member's_sign": {"agree": 4, "disagree": 0}, "on_each_pair's_order": {"agree": 6, "disagree": 0}, "mean_difference": -6.93, "mean_absolute_difference_as_percent_of_the_mean_size": 4.8, "mean_absolute_difference_in_changes_between_members_as_percent_of_their_mean_size": 20.0}, "HSE06 against r²SCAN+rVV10": {"on_each_member's_sign": {"agree": 4, "disagree": 0}, "on_each_pair's_order": {"agree": 6, "disagree": 0}, "mean_difference": 35.1, "mean_absolute_difference_as_percent_of_the_mean_size": 24.3, "mean_absolute_difference_in_changes_between_members_as_percent_of_their_mean_size": 13.6}}}, {"quantity": "the barrier on the lowest free path found, in meV per formula unit", "methods_and_checks": ["DFT, from structures that the learned potential PET-MAD proposed. Each semilocal functional has its own relaxations, and any other method is a single point on those of r²SCAN+rVV10. A barrier is its top over the starting state, so it leaves out the larger climb from any lower structure on the way. On a free path the rows of atoms needn't reverse in step, so its barrier depends on the cell's size. The main method is r²SCAN+rVV10. The other methods have only the saddle that is highest in the main one. Barriers have no measured values. The nearest checks against measurements follow, for r²SCAN+rVV10. The steepest slope of a uniform reversal's energy against its polarisation, on the route where it's least, against the coercive fields along c of (111) HfO2 films with Ce, Y or Zr: 7.7 times as large on 5 values (mark 50%). This missed our marks. Films switch by nuclei and moving walls."], "members": [{"member": "n = 0 (Hf32O64)", "r²SCAN+rVV10": 60.9, "r²SCAN": 65.4, "PBEsol": 60.0, "LDA": 59.7}, {"member": "n = 1 (Hf30YVO64)", "note": "Its own record lists a doubt. r²SCAN+rVV10 found no saddle near the free path's top, which was only relaxed across PET-MAD's path, and wasn't relaxed in other functionals. The free path's top lies at 1.25 eV a cell in PET-MAD and 1.48 in r²SCAN+rVV10, where an atom has moved 0.63 Å from the path. So the search is a poor guide here, and it wasn't tested that this saddle still joins the two states.", "r²SCAN+rVV10": 46.4}, {"member": "n = 2 (Hf28Y2V2O64)", "note": "Its own record lists a doubt. On the free path HSE06 has only a point at the r²SCAN+rVV10 top, and is much lower there. Its own top may lie elsewhere on that path and be higher. The free path's top lies at 0.15 eV a cell in PET-MAD and 0.47 in r²SCAN+rVV10, where an atom has moved 0.19 Å from the path. So the search is a poor guide here, and it wasn't tested that this saddle still joins the two states.", "r²SCAN+rVV10": 15.0, "r²SCAN": 12.6, "PBEsol": 16.8, "LDA": 19.3, "HSE06": 6.9}, {"member": "n = 3 (Hf26Y3V3O64)", "note": "Its own record lists a doubt. In PET-MAD the free path passes through a structure 25 meV per formula unit below both polar states. The barrier that is given counts from the start, and the climb out of that structure is larger.", "r²SCAN": 21.3, "PBEsol": 22.6, "LDA": 26.2, "HSE06": 17.9}]}, {"quantity": "the polarisation that reverses by the tetragonal structure, in μC/cm²", "methods_and_checks": ["DFT, from structures that the learned potential PET-MAD proposed. Each semilocal functional has its own relaxations, and any other method is a single point on those of r²SCAN+rVV10. The nearest checks against measurements follow, for r²SCAN+rVV10. The polarisation by the tetragonal route, against spontaneous ones inferred from Y-doped HfO2 films: 12% off on 3 values (mark 20%). This met our marks. That polarisation, against √3 times the remanent one of (111) HfO2 films with Ce, Y or Zr: 2.1 times as large on 5 values (mark 20%); the changes are 46% off; 2 of 2 go the right way. This missed our marks. A remanent value counts only the part of a film that is polar and switches."], "members": [{"member": "n = 0 (Hf32O64)", "r²SCAN+rVV10": 53.9, "r²SCAN": 52.2, "PBEsol": 54.4, "LDA": 56.9}, {"member": "n = 1 (Hf30YVO64)", "r²SCAN+rVV10": 49.7, "r²SCAN": 46.9, "PBEsol": 50.2, "LDA": 54.0}, {"member": "n = 2 (Hf28Y2V2O64)", "r²SCAN+rVV10": 44.3, "r²SCAN": 39.8, "PBEsol": 45.1, "LDA": 48.6}, {"member": "n = 3 (Hf26Y3V3O64)", "r²SCAN+rVV10": 40.3, "r²SCAN": 35.6, "PBEsol": 41.7, "LDA": 46.7}], "agreement": {"margin": 0.3, "all methods": {"on_each_member's_sign": {"agree": 4, "disagree": 0}, "on_each_pair's_order": {"agree": 6, "disagree": 0}}, "r²SCAN against r²SCAN+rVV10": {"on_each_member's_sign": {"agree": 4, "disagree": 0}, "on_each_pair's_order": {"agree": 6, "disagree": 0}, "mean_difference": -3.42, "mean_absolute_difference_as_percent_of_the_mean_size": 7.3, "mean_absolute_difference_in_changes_between_members_as_percent_of_their_mean_size": 23.2}, "PBEsol against r²SCAN+rVV10": {"on_each_member's_sign": {"agree": 4, "disagree": 0}, "on_each_pair's_order": {"agree": 6, "disagree": 0}, "mean_difference": 0.8, "mean_absolute_difference_as_percent_of_the_mean_size": 1.7, "mean_absolute_difference_in_changes_between_members_as_percent_of_their_mean_size": 6.5}, "LDA against r²SCAN+rVV10": {"on_each_member's_sign": {"agree": 4, "disagree": 0}, "on_each_pair's_order": {"agree": 6, "disagree": 0}, "mean_difference": 4.5, "mean_absolute_difference_as_percent_of_the_mean_size": 9.6, "mean_absolute_difference_in_changes_between_members_as_percent_of_their_mean_size": 22.1}}}, {"quantity": "the polarisation that reverses across the cation planes, in μC/cm²", "methods_and_checks": ["DFT, from structures that the learned potential PET-MAD proposed. Each semilocal functional has its own relaxations, and any other method is a single point on those of r²SCAN+rVV10. The nearest checks against measurements follow, for r²SCAN+rVV10. The polarisation by the tetragonal route, against spontaneous ones inferred from Y-doped HfO2 films: 12% off on 3 values (mark 20%). This met our marks. That polarisation, against √3 times the remanent one of (111) HfO2 films with Ce, Y or Zr: 2.1 times as large on 5 values (mark 20%); the changes are 46% off; 2 of 2 go the right way. This missed our marks. A remanent value counts only the part of a film that is polar and switches."], "members": [{"member": "n = 0 (Hf32O64)", "r²SCAN+rVV10": 68.2, "r²SCAN": 69.3, "PBEsol": 67.7, "LDA": 67.4}, {"member": "n = 1 (Hf30YVO64)", "r²SCAN+rVV10": 71.6, "r²SCAN": 73.5, "PBEsol": 71.2, "LDA": 69.9}, {"member": "n = 2 (Hf28Y2V2O64)", "r²SCAN+rVV10": 74.1, "r²SCAN": 80.3, "PBEsol": 73.4, "LDA": 71.5}, {"member": "n = 3 (Hf26Y3V3O64)", "r²SCAN+rVV10": 80.2, "r²SCAN": 83.6, "PBEsol": 79.1, "LDA": 76.8}], "agreement": {"margin": 0.3, "all methods": {"on_each_member's_sign": {"agree": 4, "disagree": 0}, "on_each_pair's_order": {"agree": 6, "disagree": 0}}, "r²SCAN against r²SCAN+rVV10": {"on_each_member's_sign": {"agree": 4, "disagree": 0}, "on_each_pair's_order": {"agree": 6, "disagree": 0}, "mean_difference": 3.15, "mean_absolute_difference_as_percent_of_the_mean_size": 4.3, "mean_absolute_difference_in_changes_between_members_as_percent_of_their_mean_size": 43.6}, "PBEsol against r²SCAN+rVV10": {"on_each_member's_sign": {"agree": 4, "disagree": 0}, "on_each_pair's_order": {"agree": 6, "disagree": 0}, "mean_difference": -0.675, "mean_absolute_difference_as_percent_of_the_mean_size": 0.9, "mean_absolute_difference_in_changes_between_members_as_percent_of_their_mean_size": 6.0}, "LDA against r²SCAN+rVV10": {"on_each_member's_sign": {"agree": 4, "disagree": 0}, "on_each_pair's_order": {"agree": 6, "disagree": 0}, "mean_difference": -2.12, "mean_absolute_difference_as_percent_of_the_mean_size": 2.9, "mean_absolute_difference_in_changes_between_members_as_percent_of_their_mean_size": 22.6}}}]}